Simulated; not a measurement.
{"formula": "CdPtF6", "space_group": "R-3", "property": "electric field gradients and quadrupole couplings", "method": {"name": "r²SCAN", "program": "dft", "known_error": "In our tests on 74 crystals, 83 quadrupole couplings of various elements lay typically 10% from the measured ones, and within 25% four times in five, though small ones can be far off."}, "notes": ["The gradients are for atoms at rest. Vzz is the tensor's principal value of largest size.", "Spin–orbit coupling is left out, which can move the gradients at and beside Pt. In our tests it moved some heavy elements' by next to nothing, and Bi's in Bi₂Se₃ by over half.", "The remaining notes are on the crystal's structure and ground state.", "In our tests on compounds of Rh, Ir, Pd, Pt or Au with oxygen or a halogen, the gap in r²SCAN was typically 30 to 50% narrower than HSE06's, which may itself be too wide.", "With spin–orbit coupling a gap in r²SCAN is usually too narrow, so it needn't be nearer the real one than the gap without."], "values": {"sites": {"Cd": {"Vzz_1e21_V_per_m2": -1.62, "asymmetry": 0.0, "Vzz_axis": "along c"}, "Pt": {"Vzz_1e21_V_per_m2": null}, "F": {"Vzz_1e21_V_per_m2": 21.9, "asymmetry": 0.2}}}, "structure": {"cell": {"a": 5.105, "c": 14.668}, "sites": [["Cd", "3a", 0, 0, 0], ["Pt", "3b", 0, 0, 0.5], ["F", "18f", -0.0114, 0.3019, 0.578]], "relaxed_in": "r²SCAN", "starting_structure": "a measured one from the Crystallography Open Database"}, "ground_state": {"method": "r²SCAN", "program": "dft", "energy_above_hull_meV_per_atom": 0, "magnetic_order": "none"}, "notes_on_the_results": {"notes": ["In 10²¹ V/m², Vzz comes out as +0.74 (asymmetry 0.00) at Pt. That isn't given as a value, since it's what is left of large parts that cancel, on which our codes have disagreed."]}, "run_times": {"this_property": ["r²SCAN single point with electric field gradients (8 atoms, 432 k-points): 7 s on 4 vCPUs (AMD EPYC)."]}}